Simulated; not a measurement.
{"formula": "Tb4GaSbS9", "space_group": "Aea2", "property": "relaxed structure and ground state", "method": {"name": "PBE+D3", "program": "our DFT code", "in_general": "The crystal is relaxed with density functional theory in our DFT code, a plane-wave PAW code, using PBE+D3, with spin. That is PBE, a GGA functional, with the D3(BJ) correction for dispersion forces. DFT starts from a learned potential's guess (PET-MAD or PET-OMat) where that lies near the starting structure, and from the starting structure too where the guess goes far. A few collinear magnetic orders are tried wherever a moment survives, and the relaxation keeps the starting symmetry unless such an order lowers it. All this is at 0 K, for perfectly ordered crystals, without zero-point energy, spin–orbit coupling or a Hubbard U.", "caveats": ["Holding 4f in the core can leave false steps in formation energy against La and Lu, which keep it in the valence. We haven't measured them in PBE+D3. A frozen 4f shell overstates the lanthanides' contraction. In our r²SCAN tests against measured cells, insulators' volumes were typically 2% too large with Pr or Nd and 1 to 2% too small with Dy to Tm, against 0.5% too large with Y, La or Lu.", "Our PAW files hold the 4f electrons of Tb in the core, as those of a trivalent ion, so its 4f moments and levels are left out unless a method treats that shell by name."]}, "notes": ["Tb is calculated as trivalent, with its 4f electrons held in the core, so their moment and levels are left out. Its PAW file is pslibrary's, regenerated by Quantum ESPRESSO 7.5's atomic code with an added f projector that was set by agreement with VASP.", "Holding 4f in the core can leave false steps in formation energy against La and Lu, which keep it in the valence. We haven't measured them in PBE+D3. A frozen 4f shell overstates the lanthanides' contraction. In our r²SCAN tests against measured cells, insulators' volumes were typically 2% too large with Pr or Nd and 1 to 2% too small with Dy to Tm, against 0.5% too large with Y, La or Lu."], "structure": {"cell": {"a": 13.441, "b": 13.73, "c": 13.943}, "sites": [["Tb", "8b", 0.1018, 0.1726, 0], ["Tb", "8b", 0.1026, 0.1094, 0.4494], ["Tb", "8b", 0.1828, 0.1664, 0.7179], ["Tb", "8b", 0.1846, 0.3909, 0.4908], ["Ga", "8b", 0.0914, 0.3952, 0.2269], ["Sb", "8b", 0.1135, 0.4183, 0.7582], ["S", "4a", 0, 0, 0.008], ["S", "4a", 0, 0, 0.6315], ["S", "8b", 0.0098, 0.1969, 0.8216], ["S", "8b", 0.0665, 0.2529, 0.5763], ["S", "8b", 0.0813, 0.0957, 0.2506], ["S", "8b", 0.1006, 0.4079, 0.9353], ["S", "8b", 0.1915, 0.3015, 0.1312], ["S", "8b", 0.1974, 0.4897, 0.3164], ["S", "8b", 0.2434, 0.2341, 0.3845], ["S", "8b", 0.2483, 0.0568, 0.0711]], "relaxed_in": "PBE+D3", "starting_structure": "a measured one from the Crystallography Open Database", "before_relaxation": {"space_group": "Aea2", "cell": {"a": 13.53, "b": 13.85, "c": 14.05}, "sites": [["Tb", "8b", 0.1008, 0.1716, 0], ["Tb", "8b", 0.1036, 0.1113, 0.4472], ["Tb", "8b", 0.1824, 0.1658, 0.7167], ["Tb", "8b", 0.1864, 0.3908, 0.4897], ["Ga", "8b", 0.0919, 0.3949, 0.2266], ["Sb", "8b", 0.1129, 0.4203, 0.7594], ["S", "4a", 0, 0, 0.0079], ["S", "4a", 0, 0, 0.6345], ["S", "8b", 0.0088, 0.1957, 0.8211], ["S", "8b", 0.0681, 0.2531, 0.5738], ["S", "8b", 0.0814, 0.0941, 0.2491], ["S", "8b", 0.0994, 0.4105, 0.9327], ["S", "8b", 0.1901, 0.3014, 0.1312], ["S", "8b", 0.1971, 0.4887, 0.3149], ["S", "8b", 0.2458, 0.2342, 0.3837], ["S", "8b", 0.2489, 0.0573, 0.0688]]}}, "values": {"volume_Å3_per_atom": 21.44, "density_g_per_cm3": 5.76, "formation_energy_eV_per_atom": -1.657, "band_gap_eV": 2.17, "least_direct_gap_eV": 2.23, "magnetic_order_without_4f_moments": "none"}, "measured": ["Measured at an unlisted temperature: a = 13.530 Å, b = 13.850 Å and c = 14.050 Å (Chen et al., Journal of the American Chemical Society, 2011; COD 4105842). The relaxed volume is 2.3% smaller. In the measured cell, the relaxed fractional coordinates put every atom within 0.06 Å of its measured place."], "notes_on_the_results": {"notes": ["Relaxed Tb₄GaSbS₉: space group Aea2, 60 atoms in the primitive cell, 21.44 Å³ per atom, 5.76 g/cm³", "Neighbours: Tb1 has 7 S (6 at 2.70 to 2.82 and 1 at 3.36 Å) [1 more S at 3.66 Å]. Tb2 has 8 S (6 at 2.69 to 2.79 and 2 at 3.26 to 3.54 Å) [1 more S at 3.66 Å]. Tb3 has 8 S (6 at 2.69 to 2.80 and 2 at 3.35 to 3.57 Å). Tb4 has 7 S at 2.68 to 3.00 Å [1 more S at 3.72 Å]. Ga has 4 S at 2.28 to 2.31 Å [GaS₄ tetrahedron, angles 106 to 112°]. Sb has 4 S (2 at 2.48, 1 at 2.63 and 1 at 2.84 Å) [SbS₄, all to one side, with angles of 78 to 158°]. S1 has 4 Tb (2 at 2.74 and 2 at 2.91 Å). S2 has 2 Ga at 2.31 Å (110° apart) and 4 Tb (2 at 3.26 and 2 at 3.57 Å). S3 has 1 Ga at 2.28 Å and 3 Tb (1 at 2.77, 1 at 2.80 and 1 at 3.54 Å). S4, S9 and S10 have 4 Tb at 2.68 to 2.78 Å. S5 has 2 Sb at 2.48 and 2.63 Å and 2 Tb at 2.79 and 3.35 Å. S6 has 1 Sb at 2.48 Å and 4 Tb at 2.75 to 3.36 Å. S7 has 1 Ga at 2.29 Å and 3 Tb (1 at 2.78, 1 at 2.82 and 1 at 2.85 Å). S8 has 1 Ga at 2.30 Å, 2 Tb at 2.79 and 2.80 Å and 1 Sb at 2.84 Å. The shortest Tb–Sb distance is 3.63 Å, Tb–Ga 3.78 Å, Ga–Ga 3.78 Å, Sb–Sb 3.79 Å and Tb–Tb 3.95 Å.", "Formation energy: −1.657 eV per atom, from hcp Tb (space group P6_3/mmc), α-Ga (space group Cmce), rhombohedral Sb (space group R-3m) and orthorhombic S₈ (space group Fddd).", "Magnetism: no moments survive from a start with parallel spins. Tb's 4f moment is left out, since its 4f electrons are held in the core.", "Band gap (PBE+D3): 2.17 eV, indirect, from a point near k = (0.33, 0, 0) to the zone-boundary point k = (0, 0, 1). The least direct gap is 2.23 eV, at a point near k = (0.33, 0, 0). Here k is in the reciprocal axes of the conventional cell."]}, "run_times": {"this_calculation": ["The learned potential PET-OMat, first guess at the structure, which DFT may not use (60 atoms): 9 s on 4 vCPUs (AMD EPYC).", "Our DFT code, PBE+D3 single point, 2 runs (60 atoms): 35 s (32 k-points) and 55 s (8 k-points, spin-polarised) on 16 vCPUs (AMD EPYC).", "Our DFT code, PBE+D3 relaxation (60 atoms, 8 k-points, 8 steps): 1.9 min on 16 vCPUs (AMD EPYC).", "Our DFT code, PBE+D3 single point with band energies, 2 runs (60 atoms, 8 k-points): 2.4 min (bands at 25 k-points) and 5.2 min (bands at 47 k-points) on 16 vCPUs (AMD EPYC).", "s-dftd3, D3 dispersion energies at several volumes (60 atoms): 1 s on 4 vCPUs (Intel Xeon).", "Together these used 2.9 vCPU-hours."]}}